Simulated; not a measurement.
{"formula": "Fe4Ni", "space_group": "Fmmm", "property": "Bader charges", "method": {"name": "r²SCAN, with Bader's analysis of the density", "program": "our DFT code", "known_error": "In our tests on over 100 crystals, our DFT code's and VASP's mean charges of an element differed by 0.01 e in the median, and by about 0.3 e at most, in perchlorates, where our DFT code's match a calculation with all the electrons."}, "notes": ["Sites are numbered by element in the order of the structure's list, and are given only where an element's atoms differ by 0.05 e or more.", "A Bader charge is not an oxidation state: in a salt it's usually smaller, and in an alloy it also counts how the atoms share the space.", "Our own script averages the atoms' charges, and gives any maximum of the density on a bond between two like atoms of a non-metal or metalloid to those atoms.", "Electrons between the atoms, as in an electride, count as an atom's unless the density has a maximum there.", "The remaining notes are on the crystal's structure and ground state.", "r²SCAN puts the magnetic metals Cr, Fe and Co too low in energy beside many of their compounds, so one that has been made can seem unstable, most of all where that element is among its competing phases.", "r²SCAN can give a metal moments that are too large, or that the real one lacks, and can choose the wrong order."], "structure": {"cell": {"a": 2.955, "b": 3.959, "c": 19.691}, "sites": [["Fe", "8i", 0, 0, 0.1991], ["Fe", "8i", 0, 0, 0.4024], ["Ni", "4a", 0, 0, 0]], "relaxed_in": "r²SCAN", "starting_structure": "a calculated one from the Alexandria database"}, "values": {"mean_charges_e": {"Fe": 0.07, "Ni": -0.27}, "charges_of_unlike_sites_e": {"Fe1": 0.01, "Fe2": 0.13}, "mean_basin_volumes_Å3": {"Fe": 11.5, "Ni": 11.7}}, "ground_state": {"method": "r²SCAN", "program": "our DFT code", "energy_above_hull_meV_per_atom": 36, "magnetic_order": "ferromagnetic"}, "run_times": {"this_property": ["Our DFT code, r²SCAN single point with Bader charges (5 atoms, 1,600 k-points, spin-polarised): 61 s on 4 vCPUs (AMD EPYC)."]}}